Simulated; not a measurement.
{"title": "On HfF₄(100) with one added HfF₄ unit, one Hf atom takes 4 NMe₂ in exchange for the surface's halide", "sort": "ligand exchange", "process": "A model of a step in thermal atomic layer etching. Materials and reagents are varied systematically, so this pair needn't be a known or workable etch.", "surface": "HfF₄(100) with one added HfF₄ unit. The reacting atom is the added Hf. As prepared it has 6 F as neighbours, of which 2 F are terminal. But the starting surface here is a rebuilt form that a search found, 0.09 eV below the prepared one in r²SCAN+rVV10, in which the Hf atom has 6 F as neighbours.", "notation": "Each energy is that of its equation's right side less the left, so it's negative where energy is released. What isn't in square brackets is a gas. NMe₂ is dimethylamide.", "series": [{"series": "On fluorides and fluorinated surfaces, a metal atom takes 4 NMe₂ in exchange for the surface's halide", "what_changes": "the surface", "here": "HfF₄(100) with one added HfF₄ unit"}, {"series": "On surfaces of HfF₄, a metal atom takes 4 NMe₂ in exchange for the surface's halide", "what_changes": "the face or the site", "here": "HfF₄(100) with one added HfF₄ unit"}, {"series": "On HfF₄(100) with one added HfF₄ unit, one Hf atom takes 4 of an anionic ligand in exchange for the surface's halide", "what_changes": "the ligand", "here": "NMe₂"}, {"series": "On HfF₄(100) with one added HfF₄ unit, one Hf atom takes one NMe₂ after another", "what_changes": "their number", "here": 4}, {"series": "On fluorides and fluorinated surfaces, a metal atom takes as many NMe₂ as its valence", "what_changes": "the surface", "here": "HfF₄(100) with one added HfF₄ unit"}], "method": {"slab": "The slab was cut from the crystal, at r²SCAN+rVV10's lattice, as a stoichiometric and nonpolar one whose ending the learned potential PET-MAD chose. Both its sides were relaxed in r²SCAN+rVV10 before its lowest atoms were held. One formula unit was then put on top, in the lowest place that the potential found, as a model of a rough surface. A search with that potential then led to a lower form of its top, which DFT confirmed and relaxed. For this record DFT relaxed all but the 54 held atoms of the slab's 165 (Hf₃₃F₁₃₂), in a periodic cell of 12.51 by 12.51 Å at 104° (1.52 nm²) that is 35 Å high.", "dft": "Plane-wave PAW DFT in our DFT code, with a cutoff of 570 eV (around which the plane waves fade out), the Γ point alone, Gaussian smearing of 0.02 eV and a dipole correction. Each gas is one molecule in a box, at the same cutoff. Structures were converged on r²SCAN+rVV10's own forces, to 0.03 eV/Å unless a doubt says otherwise, by our optimiser, in which a learned potential only chooses the next point. Each energy is then a single point with a search for lower electronic states, magnetic ones included. The values in HSE06-D3(BJ), rev-vdW-DF2, RPBE and ωB97M-V are such single points on r²SCAN+rVV10's structures, and not those methods' own minima or saddles. RPBE has no dispersion term, so can put a state that dispersion binds, as it does a large adsorbed molecule, far too high.", "search": "Each changed surface was searched with the potential PET-MAD-S 1.6, learned from r²SCAN without spin, with D3(BJ) added, in 432 to 480 relaxations from random starts, short hot dynamics, ligands placed anew and hops of anions. Only forms in which every ligand is whole and bonded to the reacting atom, and no other metal atom has moved by over 1.6 Å, were counted. Those counts include a deeper search, from new starts and with more moves of anions, for the surface with 3 NMe₂ on its Hf atom and 3 F fewer, the surface with 4 NMe₂ on its Hf atom and 4 F fewer and the surface without its Hf atom and 4 F. For the surface with 3 NMe₂ on its Hf atom and 3 F fewer, DFT also relaxed a form that was found from another start, or on the matching slab of Zr. For the surface with 4 NMe₂ on its Hf atom and 4 F fewer, DFT also relaxed a form that was found from another start, or on the matching slab of Zr. The vacancy was also searched without the limit on moves, which gained 0.1 eV at most. More starts were then made from these states' forms and their relatives' (with other ligands, or more or fewer, on this slab or a like one), and most were first relaxed and ranked with a second learned potential. Such a start led DFT to the given form of [the starting surface] and [the surface with 4 NMe₂ on its Hf atom and 4 F fewer]. This record's counts and times leave out that ranking, and the starts that weren't kept. Molecules' shapes and spins were searched with the learned potential OrbMol-v2. DFT relaxed the lowest one or few of each, and its own lowest is given. A lower form may exist.", "crystal": "The bulk crystal is HfF₄ in the space group C2/c, relaxed in r²SCAN+rVV10, with a 3×3×4 mesh of k-points."}, "known_errors": ["This sort missed our check against the temperatures at which chlorosilanes and TiCl₄ begin to etch fluoride powders, which tests only an order. Over 17 cases, the energy of an atom's whole removal from one flat face in r²SCAN+rVV10 put 28 of 38 like pairs (74%) in the measured order, where the mark was 75% and chance gives 50%. Those cases rest on seven slabs, and no other ligand or sort of surface was tested.", "A search with twice the effort and another seed led DFT to a form of one of the changed surfaces over 0.1 eV lower in 11 of 46 repeated cases (by up to 1.33 eV). Those repeats were made without any deeper search. On halides, slabs with 1.5 to 2.1 times the atoms changed 12 cases' energies by 0.076 eV on average (2.1% of their mean size), and by at most 0.22. VASP, on the same structures and where it found the same total moments, changed 26 cases' energies by 0.035 eV on average (1.3% of their mean size), and by at most 0.18. A finer k-mesh changed 24 cases' energies by 0.007 eV on average (0.2% of their mean size), and by at most 0.08.", "With two or more ligands on the atom, one search alone can miss a far lower form. ", "Molecules and crystals passed our check of the changes between like cases, against measured or tabulated enthalpies, which include the vibrations that these energies lack. r²SCAN+rVV10's mean errors, with their shares of the enthalpies' mean size, were 0.17 eV (5%) for 19 sublimations of halides, 0.10 eV (9%) for 13 gaseous dimers and adducts, 0.31 eV (33%) for 9 gas reactions that each exchange two to four F for Cl (half of it from InF₃ alone) and 0.33 eV (35%) for 4 reactions that form gaseous acetylacetonates. In the first two groups its values mostly lie above the enthalpies. On r²SCAN+rVV10's structures the four shares were 4, 8, 50 and 52% in HSE06-D3(BJ); 11, 10, 39 and 46% in rev-vdW-DF2; 43, 42, 41 and 53% in RPBE; 4, 5, 35 and 24% in ωB97M-V.", "Energies are electronic ones, extrapolated to no smearing, with no zero-point, thermal or entropy terms and no spin–orbit coupling. They hold for this slab and coverage, and the slab's size wasn't varied for this case.", "These are differences between minima. No barrier was calculated, nor any decomposition of the ligands, and each gas is the one written molecule, though some would condense or form larger ones."], "values": [{"quantity": "energy to take up the last ligand from its acid", "definition": "[the surface with 3 NMe₂ on its Hf atom and 3 F fewer] + HNMe₂ → [the surface with 4 NMe₂ on its Hf atom and 4 F fewer] + HF", "eV": {"r²SCAN+rVV10": 1.41, "HSE06-D3(BJ)": 1.31, "rev-vdW-DF2": 1.36, "RPBE": 1.93, "ωB97M-V": 1.38}, "agreement": "The 4 methods with dispersion agree on the sign, and span 0.10 eV, or 7% of r²SCAN+rVV10's value. RPBE, without dispersion, has the same sign as r²SCAN+rVV10."}, {"quantity": "energy for the atom to leave with its ligands", "definition": "[the surface with 4 NMe₂ on its Hf atom and 4 F fewer] → [the surface without its Hf atom and 4 F] + Hf(NMe₂)₄", "eV": {"r²SCAN+rVV10": 3.33, "HSE06-D3(BJ)": 2.95, "rev-vdW-DF2": 2.48, "RPBE": -0.43, "ωB97M-V": 3.36}, "agreement": "The 4 methods with dispersion agree on the sign, and span 0.88 eV, or 26% of r²SCAN+rVV10's value. RPBE, without dispersion, has the opposite sign to r²SCAN+rVV10."}, {"quantity": "energy for the atom to leave as its plain halide", "definition": "[the starting surface] → [the surface without its Hf atom and 4 F] + HfF₄", "eV": {"r²SCAN+rVV10": 2.21, "HSE06-D3(BJ)": 1.61, "rev-vdW-DF2": 1.27, "RPBE": -0.78, "ωB97M-V": 2.27}, "agreement": "The 4 methods with dispersion agree on the sign, and span 1.00 eV, or 45% of r²SCAN+rVV10's value. RPBE, without dispersion, has the opposite sign to r²SCAN+rVV10."}, {"quantity": "energy of the whole removal from this site", "definition": "[the starting surface] + 4 HNMe₂ → [the surface without its Hf atom and 4 F] + Hf(NMe₂)₄ + 4 HF", "eV": {"r²SCAN+rVV10": 6.99, "HSE06-D3(BJ)": 6.11, "rev-vdW-DF2": 5.83, "RPBE": 4.43, "ωB97M-V": 6.98}, "agreement": "The 4 methods with dispersion agree on the sign, and span 1.16 eV, or 17% of r²SCAN+rVV10's value. RPBE, without dispersion, has the same sign as r²SCAN+rVV10."}, {"quantity": "energy of the whole removal from the bulk crystal", "definition": "[one Hf atom's share of the bulk crystal] + 4 HNMe₂ → Hf(NMe₂)₄ + 4 HF", "eV": {"r²SCAN+rVV10": 7.5, "HSE06-D3(BJ)": 6.89, "rev-vdW-DF2": 6.54, "RPBE": 5.7, "ωB97M-V": 7.49}, "agreement": "The 4 methods with dispersion agree on the sign, and span 0.96 eV, or 13% of r²SCAN+rVV10's value. RPBE, without dispersion, has the same sign as r²SCAN+rVV10."}, {"quantity": "energy to take up the last ligand from another reagent", "definition": "[the surface with 3 NMe₂ on its Hf atom and 3 F fewer] + Ga(NMe₂)₃ → [the surface with 4 NMe₂ on its Hf atom and 4 F fewer] + GaF(NMe₂)₂", "eV": {"r²SCAN+rVV10": 0.67, "HSE06-D3(BJ)": 0.63, "rev-vdW-DF2": 0.67, "RPBE": 1.02, "ωB97M-V": 0.68}, "agreement": "The 4 methods with dispersion agree on the sign, and span 0.05 eV, or 7% of r²SCAN+rVV10's value. RPBE, without dispersion, has the same sign as r²SCAN+rVV10."}, {"quantity": "energy of the whole removal from this site by that reagent", "definition": "[the starting surface] + 4 Ga(NMe₂)₃ → [the surface without its Hf atom and 4 F] + Hf(NMe₂)₄ + 4 GaF(NMe₂)₂", "eV": {"r²SCAN+rVV10": 4.05, "HSE06-D3(BJ)": 3.38, "rev-vdW-DF2": 3.06, "RPBE": 0.78, "ωB97M-V": 4.19}, "agreement": "The 4 methods with dispersion agree on the sign, and span 1.13 eV, or 28% of r²SCAN+rVV10's value. RPBE, without dispersion, has the same sign as r²SCAN+rVV10."}], "notes": ["HSE06-D3(BJ), rev-vdW-DF2 and above all RPBE put the prepared surface below the rebuilt one, which shifts their values wherever only one side is rebuilt.", "With 3 NMe₂, the Hf atom has moved 2.3 Å from its place in the rebuilt surface, and is already partly removed.", "With 4 NMe₂, the Hf atom has moved 2.8 Å from its place in the rebuilt surface, and is already partly removed."], "states": {"about": "All of these are r²SCAN+rVV10's, unless a key names another method. An atom's number is its place in the cell, and a bonded neighbour is any atom within about 1.3 times the sum of the covalent radii. A slab's gap and edges are those of the whole thin slab at its k-points, surface states and underside included, so they aren't the material's own. Where a molecule has no bound empty level, its LUMO is a state of its box. The dipole is the whole cell's, and is positive where its positive end is on top. Numbers differ from state to state. Positions are those of the reacting atom, its ligands and their bonded neighbours, or of the atoms around a vacancy, with the vacuum along +z.", "each": [{"state": "the starting surface", "formula": "Hf₃₃F₁₃₂", "other_starts_relaxed_by_dft_lie_higher_by_eV": [0.09], "bonded_neighbours_Å": {"Hf161": "F165 1.88, F150 1.98, F163 2.03, F162 2.05, F144 2.06, F164 2.07"}, "bonds_that_tie_it_to_the_surface_Å": {"Hf161": [1.98, 2.03, 2.05, 2.06, 2.07]}, "bader_charges_e": {"Hf161": 2.91}, "gap_eV": {"r²SCAN+rVV10": 5.83, "HSE06-D3(BJ)": 7.43}, "band_edges_from_the_vacuum_eV": {"r²SCAN+rVV10": {"highest_filled": -10.15, "lowest_empty": -4.32}, "HSE06-D3(BJ)": {"highest_filled": -11.32, "lowest_empty": -3.89}}, "dipole_e_Å": 0.37, "positions_Å": "F144 2.66 -0.51 17.29; F150 2.11 -2.61 18.68; Hf161 2.89 -0.89 19.29; F162 3.44 1.08 19.09; F163 0.98 -0.21 19.30; F164 4.79 -1.47 18.71; F165 3.14 -1.11 21.14"}, {"state": "the surface with 3 NMe₂ on its Hf atom and 3 F fewer", "formula": "Hf₃₃C₆H₁₈N₃F₁₂₉", "other_starts_relaxed_by_dft_lie_higher_by_eV": [1.12, 1.2, 1.23, 1.28], "bonded_neighbours_Å": {"Hf161": "F145 1.92, F150 2.20, F144 2.23, F133 2.45, N163 2.00, N181 2.23, N172 2.28"}, "bonds_that_tie_it_to_the_surface_Å": {"Hf161": [2.2, 2.23, 2.45]}, "ligands'_bonds_to_metal_atoms_Å": ["NMe₂: N163–Hf161 2.00", "NMe₂: N172–Hf24 2.15, N172–Hf161 2.28", "NMe₂: N181–Hf25 2.22, N181–Hf161 2.23"], "rise_from_its_starting_place_Å": 1.02, "bader_charges_e": {"Hf161": 2.61, "N163": -1.27, "N172": -1.28, "N181": -1.27, "sum over the ligands": -1.49}, "gap_eV": {"r²SCAN+rVV10": 1.51, "HSE06-D3(BJ)": 2.54}, "dipole_e_Å": 0.76}, {"state": "the surface with 4 NMe₂ on its Hf atom and 4 F fewer", "formula": "Hf₃₃C₈H₂₄N₄F₁₂₈", "other_starts_relaxed_by_dft_lie_higher_by_eV": [0.4, 1.1, 1.12], "bonded_neighbours_Å": {"Hf160": "N162 2.00, N180 2.01, N171 2.21, N189 2.21, F144 2.28, F133 2.57"}, "bonds_that_tie_it_to_the_surface_Å": {"Hf160": [2.28, 2.57]}, "ligands'_bonds_to_metal_atoms_Å": ["NMe₂: N162–Hf160 2.00", "NMe₂: N171–Hf24 2.19, N171–Hf160 2.21", "NMe₂: N180–Hf160 2.01", "NMe₂: N189–Hf25 2.27, N189–Hf160 2.21"], "rise_from_its_starting_place_Å": 1.36, "bader_charges_e": {"Hf160": 2.47, "N162": -1.26, "N171": -1.29, "N180": -1.26, "N189": -1.28, "sum over the ligands": -2.06}, "gap_eV": {"r²SCAN+rVV10": 2.46, "HSE06-D3(BJ)": 3.52}, "band_edges_from_the_vacuum_eV": {"r²SCAN+rVV10": {"highest_filled": -5.45, "lowest_empty": -3.0}, "HSE06-D3(BJ)": {"highest_filled": -6.09, "lowest_empty": -2.58}}, "dipole_e_Å": 1.49, "positions_Å": "Hf24 3.02 2.68 17.82; Hf25 -0.50 0.44 17.91; F133 1.10 1.80 18.26; F144 3.43 1.07 18.98; Hf160 1.89 1.32 20.65; N162 3.29 0.46 21.80; C163 4.73 0.39 21.61; C164 2.86 -0.46 22.84; H165 5.06 1.04 20.79; H166 5.05 -0.63 21.36; H167 5.26 0.70 22.52; H168 3.34 -0.22 23.80; H169 3.12 -1.50 22.59; H170 1.78 -0.40 23.00; N171 2.45 3.29 19.84; C172 3.61 3.73 20.65; C173 1.39 4.32 19.87; H174 4.50 3.13 20.43; H175 3.85 4.78 20.44; H176 3.39 3.65 21.72; H177 0.47 3.94 19.41; H178 1.70 5.23 19.37; H179 1.15 4.58 20.91; N180 0.70 2.05 22.10; C181 0.96 2.29 23.51; C182 -0.63 2.52 21.73; H183 1.98 1.98 23.76; H184 0.26 1.75 24.14; H185 0.86 3.36 23.75; H186 -0.76 3.59 21.94; H187 -1.41 1.97 22.29; H188 -0.84 2.37 20.67; N189 0.55 -0.22 19.80; C190 1.56 -1.28 19.48; C191 -0.38 -0.80 20.80; H192 2.11 -1.05 18.57; H193 2.29 -1.40 20.29; H194 1.06 -2.24 19.36; H195 -1.10 -0.05 21.12; H196 -0.93 -1.64 20.38; H197 0.17 -1.17 21.67"}, {"state": "HNMe₂", "formula": "C₂H₇N", "bonded_neighbours_Å": {"H1": "N2 1.01"}, "bader_charges_e": {"H1": 0.34, "N2": -1.03}}, {"state": "HF", "formula": "HF", "bonded_neighbours_Å": {"H1": "F2 0.92"}, "bader_charges_e": {"H1": 0.72, "F2": -0.72}}, {"state": "the surface without its Hf atom and 4 F", "formula": "Hf₃₂F₁₂₈", "other_starts_relaxed_by_dft_lie_higher_by_eV": [0.29], "bonded_neighbours_Å": {"F144": "Hf24 1.88", "F149": "Hf32 1.87", "F160": "Hf29 1.87", "Hf24": "F144 1.88, F145 1.91, F123 2.11, F118 2.12, F132 2.16, F117 2.19, F133 2.23", "Hf25": "F143 1.87, F133 2.01, F119 2.02, F110 2.02, F124 2.04, F116 2.11", "Hf32": "F149 1.87, F111 2.06, F138 2.06, F135 2.07, F115 2.09, F140 2.13, F137 2.18", "Hf27": "8 F at 2.06 to 2.13"}, "gap_eV": {"r²SCAN+rVV10": 6.04, "HSE06-D3(BJ)": 7.61}, "dipole_e_Å": 0.0, "positions_Å": "Hf24 2.93 2.69 17.87; Hf25 -0.49 0.46 17.83; Hf27 2.47 -0.37 15.09; Hf32 2.19 -4.04 16.97; F144 3.65 1.93 19.43; F149 2.15 -3.84 18.83; F160 5.85 -2.02 18.85"}, {"state": "Hf(NMe₂)₄", "formula": "HfC₈H₂₄N₄", "bonded_neighbours_Å": {"Hf1": "N29 2.03, N11 2.03, N20 2.03, N2 2.03"}, "bader_charges_e": {"Hf1": 2.4, "N2": -1.27, "N11": -1.27, "N20": -1.27, "N29": -1.27}, "homo_lumo_gap_eV": {"r²SCAN+rVV10": 4.46, "HSE06-D3(BJ)": 4.8}, "positions_Å": "Hf1 9.56 9.47 10.05; N2 10.56 7.93 9.18; C3 10.69 7.58 7.78; C4 11.19 6.97 10.05; H5 10.24 6.60 7.56; H6 11.75 7.52 7.48; H7 10.20 8.32 7.15; H8 10.77 5.96 9.92; H9 11.06 7.25 11.10; H10 12.28 6.90 9.86; N11 8.38 8.76 11.55; C12 8.25 9.18 12.92; C13 7.56 7.60 11.25; H14 8.55 8.39 13.62; H15 7.21 9.45 13.17; H16 8.88 10.05 13.12; H17 7.82 6.74 11.89; H18 7.69 7.29 10.21; H19 6.49 7.81 11.41; N20 10.90 10.79 10.82; C21 10.40 12.10 11.22; C22 12.33 10.69 10.99; H23 9.31 12.16 11.06; H24 10.86 12.91 10.64; H25 10.59 12.30 12.28; H26 12.63 10.84 12.04; H27 12.87 11.44 10.39; H28 12.68 9.70 10.68; N29 8.40 10.40 8.66; C30 6.96 10.43 8.51; C31 9.07 11.23 7.68; H32 6.65 10.08 7.52; H33 6.56 11.45 8.63; H34 6.48 9.80 9.27; H35 8.75 12.29 7.75; H36 8.86 10.90 6.65; H37 10.15 11.21 7.83"}, {"state": "HfF₄", "formula": "HfF₄", "bonded_neighbours_Å": {"Hf1": "F5 1.89, F2 1.89, F4 1.89, F3 1.89"}, "bader_charges_e": {"Hf1": 2.78, "F5": -0.69}}, {"state": "Ga(NMe₂)₃", "formula": "GaC₆H₁₈N₃", "bonded_neighbours_Å": {"Ga1": "N11 1.81, N20 1.81, N2 1.81"}, "bader_charges_e": {"Ga1": 1.65, "N20": -1.27}}, {"state": "GaF(NMe₂)₂", "formula": "GaC₄H₁₂N₂F", "bonded_neighbours_Å": {"Ga1": "F2 1.76, N3 1.79, N12 1.79"}, "bader_charges_e": {"Ga1": 1.75, "F2": -0.75, "N12": -1.28}}]}, "run_times": ["r²SCAN+rVV10 relaxation in our DFT code, with the learned potential PET-MAD choosing the steps, 16 runs (160 to 197 atoms): 95 to 1,098 s each on 16 vCPUs (AMD EPYC, AMD EPYC 9755, Intel Xeon).", "r²SCAN+rVV10 single point in our DFT code, with a search for lower electronic states, 16 runs (160 to 197 atoms): 225 to 922 s each on 16 vCPUs (AMD EPYC, AMD EPYC 9755, Intel Xeon).", "search for low forms with the learned potential PET-MAD and D3(BJ), 11 runs (160 to 197 atoms): 3,194 to 6,124 s each on 16 vCPUs (AMD EPYC, Intel Xeon).", "search for low forms with the learned potential PET-MAD and D3(BJ) (165 atoms): 3,298 s on 32 vCPUs (AMD EPYC).", "rev-vdW-DF2 single point in our DFT code, with a search for lower electronic states, 5 runs (160 to 197 atoms): 105 to 296 s each on 16 vCPUs (AMD EPYC, AMD EPYC 9755, Intel Xeon).", "RPBE single point in our DFT code, with a search for lower electronic states, 5 runs (160 to 197 atoms): 76 to 244 s each on 16 vCPUs (AMD EPYC, AMD EPYC 9755).", "HSE06-D3(BJ) single point in our DFT code, with a search for lower electronic states, 3 runs (165 to 197 atoms): 26 to 39 s each on one H100.", "ωB97M-V single point in our DFT code, with a search for lower electronic states, 3 runs (165 to 197 atoms): 86 to 92 s each on one H100.", "search for a molecule's low forms with the learned potential OrbMol-v2, 6 runs (2 to 37 atoms): 16 to 178 s each on 8 vCPUs (AMD EPYC, Intel Xeon).", "r²SCAN+rVV10 relaxation of a molecule in our DFT code, with the learned potential OrbMol-v2 choosing the steps, 6 runs (2 to 37 atoms): 12 to 117 s each on 16 vCPUs (AMD EPYC, Intel Xeon).", "r²SCAN+rVV10 single point of a molecule in our DFT code, with a search for lower electronic states, 3 runs (2 to 10 atoms): 32 to 57 s each on 8 vCPUs (AMD EPYC).", "rev-vdW-DF2 single point of a molecule in our DFT code, with a search for lower electronic states, 3 runs (2 to 10 atoms): 18 to 26 s each on 8 vCPUs (AMD EPYC).", "RPBE single point of a molecule in our DFT code, with a search for lower electronic states, 3 runs (2 to 10 atoms): 9 to 13 s each on 8 vCPUs (AMD EPYC).", "HSE06-D3(BJ) single point of a molecule in our DFT code, with a search for lower electronic states, 2 runs (2 to 10 atoms): 19 to 29 s each on 8 vCPUs (AMD EPYC).", "ωB97M-V single point of a molecule in our DFT code, with a search for lower electronic states, 2 runs (2 to 10 atoms): 66 to 83 s each on 8 vCPUs (AMD EPYC).", "HSE06-D3(BJ) single point in our DFT code, with a search for lower electronic states, 2 runs (160 atoms): 26 to 27 s each on one H200.", "ωB97M-V single point in our DFT code, with a search for lower electronic states, 2 runs (160 atoms): 71 to 72 s each on one H200.", "r²SCAN+rVV10 single point of a molecule in our DFT code, with a search for lower electronic states, 3 runs (20 to 37 atoms): 36 to 204 s each on 16 vCPUs (AMD EPYC, Intel Xeon).", "rev-vdW-DF2 single point of a molecule in our DFT code, with a search for lower electronic states, 3 runs (20 to 37 atoms): 24 to 90 s each on 16 vCPUs (AMD EPYC, Intel Xeon).", "RPBE single point of a molecule in our DFT code, with a search for lower electronic states, 3 runs (20 to 37 atoms): 15 to 30 s each on 16 vCPUs (AMD EPYC).", "HSE06-D3(BJ) single point of a molecule in our DFT code, with a search for lower electronic states, 4 runs (5 to 37 atoms): 11 to 15 s each on one H200.", "ωB97M-V single point of a molecule in our DFT code, with a search for lower electronic states, 3 runs (20 to 37 atoms): 17 to 39 s each on one H200.", "ωB97M-V single point of a molecule in our DFT code, with a search for lower electronic states (5 atoms): 17 s on one H100.", "r²SCAN+rVV10 single point of the bulk crystal in our DFT code, with a search for lower electronic states (30 atoms): 32 s on 16 vCPUs (AMD EPYC).", "rev-vdW-DF2 single point of the bulk crystal in our DFT code, with a search for lower electronic states (30 atoms): 13 s on 16 vCPUs (AMD EPYC).", "RPBE single point of the bulk crystal in our DFT code, with a search for lower electronic states (30 atoms): 12 s on 16 vCPUs (AMD EPYC).", "HSE06-D3(BJ) single point of the bulk crystal in our DFT code, with a search for lower electronic states (30 atoms): 26 s on one H200.", "ωB97M-V single point of the bulk crystal in our DFT code, with a search for lower electronic states (30 atoms): 43 s on one H200."]}